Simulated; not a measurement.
{"formula": "Ac2CuGaO6", "space_group": "P4/mmm", "property": "band gap", "method": {"name": "HSE06, without phonons or spin–orbit coupling, but for the values that name the coupling", "program": "dft", "known_error": "In our tests on nine magnetic oxides of copper, HSE06's gap was always wider than the measured one, by 1.4 eV on average."}, "notes": ["Whether the gap is direct is judged in the zone of the magnetic cell, which is twice as large as the crystal's primitive cell and folds its bands.", "That is with the moments along c, and is only an estimate, since a magnet's band edges may be other states in the two methods.", "The remaining notes are on the crystal's structure and ground state.", "r²SCAN can choose the wrong magnetic order, or give one to a crystal that really has none."], "structure": {"cell": {"a": 3.933, "c": 7.851}, "sites": [["Cu", "1a", 0, 0, 0], ["Ga", "1b", 0, 0, 0.5], ["Ac", "2h", 0.5, 0.5, 0.2458], ["O", "2e", 0, 0.5, 0.5], ["O", "2f", 0, 0.5, 0], ["O", "2g", 0, 0, 0.2485]], "relaxed_in": "r²SCAN", "starting_structure": "a calculated one from the Alexandria database"}, "values": {"band_gap_eV": 1.95, "gap_type": "indirect", "least_direct_gap_eV": 2.26, "band_gap_with_spin_orbit_eV": 1.95, "sizes_of_the_largest_moments_within_atomic_spheres_μB": {"Cu": 0.99}}, "ground_state": {"method": "r²SCAN", "program": "dft", "energy_above_hull_meV_per_atom": 8, "band_gap_eV": 0.78, "band_gap_with_spin_orbit_eV": 0.79, "magnetic_order": "antiferromagnetic"}, "notes_on_the_results": {"notes": ["Spin–orbit coupling doesn't change the gap in r²SCAN on this structure, and so is taken not to change HSE06's."]}, "run_times": {"this_property": ["HSE06 single point with band energies (20 atoms, 32 k-points, bands at 3 k-points, spin-polarised): 48 s on 32 vCPUs (Intel Xeon)."]}}